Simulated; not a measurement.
{"formula": "SrLuCuS3", "space_group": "Cmcm", "property": "band gap", "method": {"name": "HSE06, without phonons or spin–orbit coupling, but for the values that name the coupling", "program": "dft", "known_error": "In our tests on 80 compounds of Cu or Ag, HSE06 missed the measured gap by 0.35 eV on average, and was usually too narrow."}, "notes": ["Coordinates of k are in the reciprocal axes of the conventional cell."], "structure": {"cell": {"a": 3.889, "b": 12.977, "c": 10.01}, "sites": [["Sr", "4c", 0, 0.2518, 0.25], ["Lu", "4a", 0, 0, 0], ["Cu", "4c", 0, 0.5283, 0.25], ["S", "4c", 0, 0.9256, 0.25], ["S", "8f", 0, 0.3653, 0.5648]], "relaxed_in": "r²SCAN", "starting_structure": "a measured one from the Crystallography Open Database"}, "values": {"band_gap_eV": 2.26, "gap_type": "indirect", "valence_top_at": "Γ", "conduction_bottom_at": "zone-boundary point k = (0, 1, 0)", "least_direct_gap_eV": 2.5, "least_direct_gap_at": "zone-boundary point k = (0, 1, 0)", "band_gap_with_spin_orbit_eV": 2.26}, "ground_state": {"method": "r²SCAN", "program": "dft", "energy_above_hull_meV_per_atom": 0, "band_gap_eV": 1.55, "magnetic_order": "none"}, "notes_on_the_results": {"notes": ["Spin–orbit coupling doesn't change the gap in r²SCAN on this structure, and so is taken not to change HSE06's.", "The remaining notes are on the crystal's structure and ground state.", "An estimate puts this formula's other structure higher. It rests on a stored DFT result in the DFT code's r²SCAN+rVV10, shifted by a fit to the scale of the DFT code's r²SCAN. Only the shift depends on a structure that a learned potential relaxed."]}, "run_times": {"this_property": ["HSE06 single point (12 atoms, 48 k-points): 16 s on 16 vCPUs (AMD EPYC).", "r²SCAN+SOC single point with band energies (12 atoms, 48 k-points, with a search for the band edges over many further k-points): 16 s on 16 vCPUs (AMD EPYC).", "Together these used 8.5 vCPU-minutes.", "Of these, the runs added for a study of the band edges with spin–orbit coupling (methods run: r²SCAN+SOC) used 4.3 vCPU-minutes.", "A calculation may also rest on runs that weren't added for it."]}}